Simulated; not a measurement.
{"material": "ZrW₂ on 6H-SiC(000-1)", "family": "contacts to silicon carbide", "design": {"semiconductor": "6H-SiC", "face": "(000-1)", "contact": "ZrW2"}, "name": "ZrW₂ on 6H-SiC(000-1)", "semiconductor": "6H-SiC", "semiconductor_face": "(000-1)", "contact": "ZrW2", "contact_structure": "relaxed from COD 1540828", "contact_space_group": "Fd-3m", "spin": "none, so any magnetic order is left out", "terminating_element": null, "segregated_element": null, "method": "Periodic cells of alternating semiconductor and contact, each with two interfaces and its own orientation of the contact, which takes the strain. The learned potential PET-MAD chose each cell's endings and arrangement. Our DFT code then relaxed all but the semiconductor's middle in r²SCAN (PAW, 480 eV). A barrier joins r²SCAN's Fermi level to the bulk's HSE06 band edges through the electrostatic potential in that middle, with spin–orbit coupling in the valence edge. It is the named face's, and the interface energy is the mean of that face's and the opposite one's. The interface energy is against the bulk semiconductor and the strained contact, whose strain energy is the learned potential's, at the chemical potentials given, which are in the middle of any range that is left free, and against the pure element for any added atoms. That with no reservoir has each cell at the potentials that favour it least, of those that the two crystals allow. A relaxation has settled once its forces are under 0.12 eV/Å and the next step promises under 0.03 eV, or once they are under 0.35 eV/Å and two steps have gained under 0.03 eV.", "check_against_measurements": {"summary": "This method failed its comparison with measurements on such contacts. Against 8 published barriers of cleanly laid or reacted contacts on bare 6H-SiC, it was 0.39 eV off (root mean square), and 0.18 eV too high on average. Seven more, on oxygen-covered 3C-SiC, were 0.71 eV too low. Over all 15, the difference between two contacts was 0.51 eV off, which is worse than the 0.41 eV of predicting none, and had the right sign in only 12 of 23 pairs that differ by 0.2 eV or more. Most compounds, and interface energies, are unchecked. The calculated gaps are 0.11 to 0.14 eV under the measured ones in Hara's thesis (Kyoto University). So these values are this method's, and aren't known to be a real contact's.", "properties": {}}, "notes": ["with one cell, the barrier is that of the arrangement found, and another search could give a different one", "on this polar face the barrier is rough, as the potential's slope in the semiconductor's middle is followed in a straight line to the face", "every interface is clean and at 0 K; the search lets the outer 3 to 4 Å of each crystal mix, which for a reactive metal can take up most or all of the contact, as that may be only 11 Å thick", "the search is short and can miss the lowest arrangement, and the barriers have no image lowering or band bending", "the k-mesh is shifted to leave out the zone's centre, so states at a band's very edge aren't sampled; a negative barrier means that the Fermi level lies in the band, and its size is rough", "VASP supplied the band edges' small steps from the k-mesh to the true extrema, and the spin–orbit shift", "the search could add or remove outer atoms, so the element that meets the contact needn't be the one that usually ends this face"], "electron_barrier_eV": 2.15, "hole_barrier_eV": 0.76, "hse06_band_gap_eV": 2.91, "interface_energy_J_per_m2": 0.95, "interface_energy_with_no_reservoir_J_per_m2": 1.47, "values_are": "means over the cells", "cells_without_a_result": 0, "barrier_standard_error_eV": 0.27, "barrier_standard_error_is": "from the 0.27 eV by which such a contact's cells usually scatter", "chemical_potentials_against_the_elements_eV": {"Si": -0.36, "C": -0.36, "Zr": -0.21, "W": -0.1}, "cells": [{"contact_face": "(111)", "contact_strains_percent": [-1.2, -1.2], "area_angstrom2": 24.6, "formula": "C27Si30W13Zr9", "electron_barrier_eV": 2.15, "hole_barrier_eV": 0.76, "interface_energy_J_per_m2": 0.95, "rough_electron_barrier_at_the_opposite_face_eV": 0.76, "k_mesh": [6, 6, 1], "largest_force_eV_per_angstrom": 0.047, "relaxation_settled": true, "thickest_mixed_layer_angstrom": 1.1, "contact_atoms": 22, "contact_atoms_over_3.6_angstrom_from_the_semiconductors": 15, "structure_from_the_learned_potential": {"lattice_angstrom": [[4.615, 2.664, 0.0], [-4.615, 2.664, 0.0], [-3.124, -0.459, 41.11]], "species": ["W", "W", "W", "Zr", "W", "Zr", "Si", "Si", "Si", "C", "C", "C", "Si", "Si", "Si", "C", "C", "C", "Si", "Si", "Si", "C", "C", "C", "Si", "Si", "Si", "C", "C", "C", "Si", "Si", "Si", "C", "C", "C", "Si", "Si", "Si", "C", "C", "C", "Si", "Si", "Si", "C", "C", "C", "Si", "Si", "Si", "C", "C", "C", "Si", "Si", "Si", "C", "C", "C", "Si", "Zr", "Si", "Si", "Zr", "W", "Zr", "W", "W", "W", "Zr", "W", "Zr", "W", "W", "W", "Zr", "W", "Zr"], "cartesian_positions_angstrom": [[1.531, 3.557, -14.756], [-0.759, 2.236, -14.755], [-0.756, 4.878, -14.755], [-3.075, 3.556, -12.997], [0.001, 3.558, -12.336], [-1.539, 0.892, -12.315], [-3.12, 1.826, -10.37], [0.061, 1.791, -10.37], [-1.559, 4.383, -10.37], [3.076, 3.555, -9.816], [-0.001, 3.554, -9.758], [1.537, 0.89, -9.706], [3.076, 3.555, -7.897], [0.0, 3.555, -7.858], [-3.077, 3.554, -7.833], [1.542, 2.673, -7.258], [4.607, 2.666, -7.257], [-1.534, 2.66, -7.257], [-1.535, 2.662, -5.348], [-0.004, 0.001, -5.348], [1.542, 2.669, -5.348], [1.539, 0.888, -4.731], [-1.538, 0.889, -4.723], [0.001, 3.553, -4.727], [1.538, 0.888, -2.831], [-1.538, 0.888, -2.831], [0.0, 3.553, -2.831], [0.0, 1.776, -2.204], [1.538, 4.441, -2.204], [-1.538, 4.441, -2.204], [0.0, 1.776, -0.317], [1.538, 4.441, -0.317], [-1.538, 4.441, -0.317], [-1.538, 2.664, 0.307], [0.0, 0.0, 0.307], [1.538, 2.664, 0.307], [-1.538, 2.664, 2.2], [0.0, 0.0, 2.2], [1.538, 2.664, 2.2], [0.0, 1.776, 2.831], [1.538, 4.441, 2.831], [-1.538, 4.441, 2.831], [-0.0, 1.773, 4.727], [1.536, 4.439, 4.726], [-1.538, 4.439, 4.727], [1.541, 0.888, 5.346], [-1.544, 0.888, 5.347], [0.001, 3.546, 5.347], [-1.549, 0.891, 7.25], [0.002, 3.539, 7.25], [-3.068, 3.553, 7.247], [-0.005, -0.001, 7.812], [-1.535, 2.664, 7.87], [1.54, 2.655, 7.886], [-4.594, 2.656, 9.698], [-1.542, 2.725, 9.808], [1.488, 2.618, 9.83], [-1.541, 0.902, 10.322], [0.004, 3.596, 10.384], [-3.114, 3.499, 10.402], [-1.278, 0.891, 12.143], [0.841, 4.567, 12.4], [0.72, 1.891, 13.385], [-1.431, 3.113, 13.409], [3.035, 3.082, 14.705], [-3.117, 3.082, 15.246], [-0.022, 3.101, 15.829], [2.274, 1.758, 17.446], [-2.337, 1.757, 17.455], [-0.036, 0.43, 17.456], [-0.036, 3.094, 19.13], [3.04, 3.095, 19.678], [-3.114, 3.095, 20.249], [-0.807, 1.762, 21.911], [-0.806, 4.428, 21.912], [1.502, 3.097, 21.912], [-3.117, 3.096, 23.595], [-0.04, 3.096, 24.126], [3.035, 3.096, 24.712]]}, "structure_relaxed_in_r2scan": {"lattice_angstrom": [[4.615, 2.664, 0.0], [-4.615, 2.664, 0.0], [-3.067, -0.467, 41.171]], "species": ["W", "W", "W", "Zr", "W", "Zr", "Si", "Si", "Si", "C", "C", "C", "Si", "Si", "Si", "C", "C", "C", "Si", "Si", "Si", "C", "C", "C", "Si", "Si", "Si", "C", "C", "C", "Si", "Si", "Si", "C", "C", "C", "Si", "Si", "Si", "C", "C", "C", "Si", "Si", "Si", "C", "C", "C", "Si", "Si", "Si", "C", "C", "C", "Si", "Si", "Si", "C", "C", "C", "Si", "Zr", "Si", "Si", "Zr", "W", "Zr", "W", "W", "W", "Zr", "W", "Zr", "W", "W", "W", "Zr", "W", "Zr"], "cartesian_positions_angstrom": [[1.53, 3.556, -14.796], [-0.759, 2.228, -14.799], [-0.764, 4.876, -14.798], [-3.074, 3.553, -13.153], [0.003, 3.552, -12.407], [-1.536, 0.891, -12.339], [-3.128, 1.834, -10.398], [0.078, 1.796, -10.397], [-1.56, 4.367, -10.398], [3.079, 3.554, -9.829], [0.002, 3.554, -9.745], [1.54, 0.889, -9.69], [3.078, 3.554, -7.908], [0.001, 3.554, -7.855], [-3.076, 3.554, -7.834], [1.545, 2.673, -7.251], [4.606, 2.666, -7.251], [-1.533, 2.657, -7.251], [-1.535, 2.66, -5.35], [-0.006, 0.001, -5.35], [1.542, 2.67, -5.35], [1.539, 0.889, -4.73], [-1.538, 0.889, -4.72], [0.0, 3.553, -4.725], [1.538, 0.888, -2.831], [-1.538, 0.888, -2.831], [0.0, 3.553, -2.831], [0.0, 1.776, -2.204], [1.538, 4.441, -2.204], [-1.538, 4.441, -2.204], [0.0, 1.776, -0.317], [1.538, 4.441, -0.317], [-1.538, 4.441, -0.317], [-1.538, 2.664, 0.307], [0.0, 0.0, 0.307], [1.538, 2.664, 0.307], [-1.538, 2.664, 2.2], [0.0, 0.0, 2.2], [1.538, 2.664, 2.2], [0.0, 1.776, 2.831], [1.538, 4.441, 2.831], [-1.538, 4.441, 2.831], [-0.012, 1.78, 4.725], [1.525, 4.445, 4.723], [-1.549, 4.445, 4.725], [1.527, 0.894, 5.342], [-1.557, 0.895, 5.343], [-0.012, 3.554, 5.346], [-1.574, 0.903, 7.239], [-0.024, 3.553, 7.243], [-3.094, 3.564, 7.238], [-0.034, 0.015, 7.815], [-1.563, 2.675, 7.866], [1.515, 2.667, 7.88], [-4.644, 2.671, 9.689], [-1.583, 2.739, 9.786], [1.452, 2.633, 9.809], [-1.592, 0.927, 10.356], [-0.04, 3.609, 10.366], [-3.153, 3.516, 10.389], [-1.151, 0.876, 12.147], [0.937, 4.518, 12.302], [0.78, 1.856, 13.415], [-1.323, 3.048, 13.41], [3.11, 3.057, 14.76], [-3.041, 3.046, 15.261], [0.046, 3.086, 15.852], [2.342, 1.744, 17.476], [-2.272, 1.741, 17.485], [0.032, 0.415, 17.48], [0.028, 3.08, 19.146], [3.1, 3.079, 19.708], [-3.052, 3.084, 20.26], [-0.751, 1.752, 21.93], [-0.75, 4.417, 21.93], [1.556, 3.083, 21.927], [-3.063, 3.085, 23.606], [0.014, 3.086, 24.142], [3.09, 3.086, 24.723]]}}], "notes_on_the_results": {"notes": ["the search could add or remove atoms at the chemical potentials given, as if from a reservoir, and the interface energy includes what that gained; had the two crystals been their only source, with pure elements left over, the same cells would give 1.47 J/m², or less if those elements reacted in turn"]}, "run_times": ["structure search with the learned potential PET-MAD (79 atoms): 384 s on 16 vCPUs (AMD EPYC).", "r²SCAN relaxation in our DFT code (79 atoms): 69 s on 16 vCPUs (AMD EPYC).", "r²SCAN single point in our DFT code (79 atoms): 193 s on 16 vCPUs (Intel Xeon)."]}